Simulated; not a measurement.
{"formula": "Cs2OsBr2F4", "space_group": "Fmmm", "property": "relaxed structure and formation energy", "method": {"name": "r²SCAN+rVV10", "program": "dft"}, "notes": ["A learned potential took the relaxation's first steps, and DFT finished it. No distortion of lower symmetry was looked for, except any that an order of spins or orbitals brings, so the crystal may be unstable against one.", "The values with spin–orbit coupling rest on a further run, with no atom moved and the spins started along c. All the others leave it out.", "The hull is built from a list of measured and predicted phases of these elements, in the same method. Most of those were relaxed by a learned potential and then loosely by DFT, which in a few left the potential's cell as it was.", "In our tests the cohesive energies of 22 transition metals missed by 0.4 eV per atom on average, and a compound carries its elements' errors in proportion.", "A label such as F1 counts that element's sites, in the structure's order.", "The formation energy is relative to bcc Cs, hcp Os, solid Br₂ and F₂ molecules.", "Our list of phases has no other structure of this formula, so none was compared.", "Its gap is called direct or indirect in the zone of the magnetic cell, which is twice as large as the crystal's primitive cell and folds its bands.", "Without a U, the gap in r²SCAN+rVV10 of a compound with moments on an open d shell can be several times too narrow.", "The magnetic orders were compared without spin–orbit coupling, which is strong on Os, and can change which is lowest.", "r²SCAN+rVV10 can choose the wrong magnetic order, or give one to a crystal that really has none."], "caution": "Some of these results are doubtful; see the notes after them.", "values": {"formation_energy_eV_per_atom": -2.072, "energy_above_hull_meV_per_atom": 27, "cohesive_energy_eV_per_atom": 3.92, "band_gap_eV": 0.59, "gap_is_direct": false, "least_direct_gap_eV": 0.66, "density_g_per_cm3": 5.38, "volume_Å3_per_atom": 23.71, "magnetic_order": "antiferromagnetic", "kind_of_order_is_decided_in_this_method": true, "net_moment_μB_per_formula_unit": 0.0, "formation_energy_with_spin_orbit_eV_per_atom": -2.08, "band_gap_with_spin_orbit_eV": 0.65, "dimensions_of_bonding": 3, "is_polar": false, "nearest_neighbours_Å": {"Os–F": 1.91, "Os–Br": 2.49, "Cs–F": 3.27}, "neighbours": {"Cs": "8 F (4 at 3.27 and 4 at 3.39 Å) and 4 Br at 3.58 Å", "Os": "4 F (2 at 1.91 and 2 at 1.99 Å) and 2 Br at 2.49 Å [OsF₄Br₂ octahedron]", "Br": "1 Os at 2.49 Å and 4 Cs at 3.58 Å", "F1": "1 Os at 1.91 Å and 4 Cs at 3.39 Å", "F2": "1 Os at 1.99 Å and 4 Cs at 3.27 Å"}, "lowest_mixture_of_other_formulas": [{"formula": "CsOsF6", "space_group": "R-3", "share_of_atoms": 0.593, "formation_energy_eV_per_atom": -2.448, "structure_is_by_analogy": true}, {"formula": "CsBr", "space_group": "Pm-3m", "share_of_atoms": 0.222, "formation_energy_eV_per_atom": -2.06, "structure_is_from": "the Materials Project"}, {"formula": "Cs2OsBr6", "space_group": "I4/mmm", "share_of_atoms": 0.167, "formation_energy_eV_per_atom": -1.138, "structure_is_by_analogy": true}, {"formula": "Os", "share_of_atoms": 0.018}], "energy_above_that_mixture_meV_per_atom": 27}, "structure": {"cell": {"a": 8.435, "b": 9.692, "c": 10.442}, "sites": [["Cs", "8f", 0.25, 0.25, 0.25], ["Os", "4a", 0, 0, 0], ["Br", "8g", 0.2949, 0, 0], ["F", "8h", 0, 0.1974, 0], ["F", "8i", 0, 0, 0.1901]], "relaxed_in": "r²SCAN+rVV10", "before_relaxation": {"source": "a calculated one from the Alexandria database", "space_group": "I4/mmm", "cell": {"a": 7.343, "c": 8.905}, "sites": [["Cs", "4d", 0, 0.5, 0.25], ["Os", "2a", 0, 0, 0], ["Br", "4e", 0, 0, 0.2815], ["F", "8h", 0.1903, 0.1903, 0]]}}, "notes_on_the_results": {"notes": ["The crystal's relaxation began in space group I4/mmm with 9 atoms in the primitive cell, and didn't keep that symmetry.", "By the formula's charges, its Os has four 5d electrons, and in an octahedron spin–orbit coupling usually leaves such an ion with no moment (J = 0). So the real crystal may well have no moments on Os, and no order of them. In our tests K₂OsBr₆ and Ba₂YIrO₆ kept their moments even with the coupling, though both are really non-magnetic (Warzanowski et al., doi:10.1103/PhysRevB.108.125120, 2023; and Hammerath et al., arXiv:1707.06027, 2017)."], "on_the_method": {"known_error": "On compounds with a large volume per atom in our tests, it missed measured formation enthalpies by 0.06 eV per atom and volumes by 1.7% on average. Its competing phases and elements may have used any of our builds. Put on one zero, their energies agreed within 0.13 meV per atom in nine of ten, but about one magnetic run in fifty ended in another state."}}, "run_times": {"relaxation_and_ground_state": ["The learned potential PET-MAD, first guess at the structure, which DFT may not use (9 atoms): 11 s on 4 vCPUs (AMD EPYC).", "r²SCAN+rVV10 single point, 7 runs (spin-polarised): from 22 s (9 atoms, 75 k-points, light settings) to 42 s (9 atoms, 75 k-points) on 4 vCPUs (Intel Xeon), summing to 3.6 min.", "r²SCAN+rVV10 single point (9 atoms, 432 k-points, spin-polarised): 17 s on 16 vCPUs (Intel Xeon).", "r²SCAN+rVV10 relaxation (9 atoms, 192 k-points, spin-polarised, 5 steps): 48 s on 16 vCPUs (Intel Xeon).", "r²SCAN+rVV10 single point, 3 runs (9 atoms, light settings): from 10 s (5×5×5 k-mesh) to 14 s (75 k-points, spin-polarised) on 4 vCPUs (Intel Xeon), summing to 38 s.", "r²SCAN+rVV10 single point, 8 runs (spin-polarised): from 9 s (9 atoms, 6×6×6 k-mesh) to 60 s (36 atoms, 32 k-points, light settings) on 16 vCPUs (Intel Xeon), summing to 2.3 min.", "r²SCAN+rVV10 relaxation, 3 runs (spin-polarised): from 20 s (18 atoms, 48 k-points, 7 steps) to 30 s (9 atoms, 105 k-points, 8 steps) on 16 vCPUs (Intel Xeon), summing to 76 s.", "r²SCAN+rVV10 single point with band energies, 3 runs (18 atoms, spin-polarised): from 8 s (32 k-points, bands at 12 k-points) to 46 s (108 k-points, bands at 76 k-points) on 16 vCPUs (Intel Xeon), summing to 74 s.", "r²SCAN+rVV10+SOC single point with band energies (18 atoms, 32 k-points, bands at 12 k-points): 29 s on 16 vCPUs (Intel Xeon).", "Together these used 2.0 vCPU-hours."]}}